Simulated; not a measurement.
{"formula": "Hg4TeSeS2", "space_group": "I-42m", "property": "plasma frequency and Fermi velocity", "method": {"name": "r²SCAN+rVV10", "program": "The DFT code and BoltzTraP2 26.3.1", "known_error": "In our tests on 28 metals, its plasma frequencies missed the measured ones by 13% in the median and were mostly too high, most of all in the magnets Fe and FeSn, at 1.7 and 2.6 times the measured."}, "caution": "Some of these results are doubtful; see the notes after them.", "values": {"plasma_frequency_eV": null, "rms_fermi_velocity_1e5_m_per_s": null, "resistivity_times_mean_free_path_1e-16_ohm_m2": null}, "structure": {"cell": {"a": 6.117, "c": 12.222}, "sites": [["Hg", "8i", 0.2406, 0.2406, 0.3649], ["Te", "2a", 0, 0, 0], ["Se", "2b", 0, 0, 0.5], ["S", "4d", 0, 0.5, 0.25]], "relaxed_in": "r²SCAN+rVV10", "starting_structure": "a calculated one from the Alexandria database"}, "ground_state": {"method": "r²SCAN+rVV10", "program": "dft", "energy_above_hull_meV_per_atom": 45, "magnetic_order": "none"}, "notes_on_the_results": {"notes": ["BoltzTraP2 interpolated the bands from 4641 irreducible k-points. The sums over the Fermi surface are at 300 K, without spin–orbit coupling. The plasma frequency is Drude's, unscreened. All electrons are taken to have one mean free path λ, which isn't calculated. Correlations that make electrons heavier are left out. The figures below failed a check, so they are only a guide, and aren't given as values.", "The plasma frequency is 0.23 eV in the ab plane and 0.20 along c, with a root mean square of 0.22. The root-mean-square velocity is 3.40 × 10⁵ m/s.", "The resistivity times λ is 4000 × 10⁻¹⁶ Ω m² in the ab plane and 5300 along c, with a harmonic mean of 4400. A product of over 999 isn't given as a value, since it is only rough, and the k-mesh's noise can make it far too low.", "With under 0.02 states per eV and atom at the Fermi level the sums are unsure, since the k-meshes may miss or misjudge such small pockets of carriers. The valence and conduction bands overlap by next to nothing, if at all, so the number of carriers depends strongly on the temperature.", "A plasma frequency under 0.2 eV may be mostly the k-mesh's noise.", "The remaining notes are on the crystal's structure and ground state.", "The ground state's bands, in r²SCAN+rVV10, touch or overlap only slightly, and that functional can close a real gap."]}, "run_times": {"this_property": ["r²SCAN+rVV10 single point with band energies (8 atoms, 200 k-points, bands at 46 k-points): 16 s on 4 vCPUs (AMD EPYC).", "r²SCAN+rVV10 single point with band energies, 9 runs (8 atoms, 200 k-points): from 11 s (bands at 100 k-points) to 92 s (bands at 2,320 k-points) on 16 vCPUs (AMD EPYC), summing to 5.5 min.", "BoltzTraP2, band interpolation and Boltzmann transport, 4 runs (8 atoms, 3 bands): from 2 s (100 irreducible k-points) to 19 s (1,590 irreducible k-points) on 4 vCPUs (AMD EPYC), summing to 28 s.", "BoltzTraP2, band interpolation and Boltzmann transport (8 atoms, 3 bands, 4,641 irreducible k-points): 1.9 min on 32 vCPUs (AMD EPYC).", "Together these used 2.5 vCPU-hours."]}}